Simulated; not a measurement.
{"series": "dissociative adsorption, as the face changes (reaction: AsH₂C(CH₃)₃(g) → AsHC(CH₃)₃* + H*; crystal: Si; cover of the other sites: none)", "what_changes": "the face", "about": "These values are gathered from the members' own records, and the series may have further members that aren't given here. A pair of members is compared in the methods that have both. The methods disagree on it if two put it in opposite orders, each by more than any stated margin, and it's otherwise too close to tell if one is within that margin. Signs are counted likewise. A percentage is null where the mean size is within the margin. Agreement between methods doesn't show that they're right.", "quantities": [{"quantity": "the saddle's energy from the gas, in eV", "methods_and_checks": ["Plane-wave PAW DFT on slabs in the DFT code, with no zero-point terms. A learned potential proposed the structures, r²SCAN+rVV10 converged them, and any other method is a single point on those. This sort of step missed our check against measurements. Against 3 measured activation energies of hydrides' and HCl's sticking on Si(001) and Ge(001), with zero-point terms added and the lowest of our mechanisms for each, r²SCAN+rVV10 was off by 0.33 eV on average (98% of their mean size), and too low in each. On the same structures the error was 0.26 eV (77%) in HSE06-D3(BJ), 0.21 eV (62%) in rev-vdW-DF2, 0.19 eV (57%) in RPBE. An apparent activation energy of sticking is only a rough measure of the saddle's energy from the gas. RPBE has no dispersion term, so can put a state that dispersion binds, as it does a large adsorbed molecule, far too high. The methods' agreement is therefore also counted without it."], "members": [{"member": "(001)-2×1 with rebonded SB steps, at two neighbouring rebonded atoms at a step's foot (bare Si and bare Si)", "note": "Its own record lists a doubt.", "r²SCAN+rVV10": -1.5, "HSE06-D3(BJ)": -1.73, "rev-vdW-DF2": -1.29, "RPBE": -0.38}, {"member": "(001)-2×1, at the two atoms of one dimer (bare Si and bare Si)", "note": "Its own record lists a doubt.", "r²SCAN+rVV10": -0.95, "HSE06-D3(BJ)": -1.11, "rev-vdW-DF2": -0.79, "RPBE": -0.07}], "agreement": {"margin": 0.03, "all methods but RPBE": {"on_each_member's_sign": {"agree": 2, "disagree": 0}, "on_each_pair's_order": {"agree": 1, "disagree": 0}}, "all methods": {"on_each_member's_sign": {"agree": 2, "disagree": 0}, "on_each_pair's_order": {"agree": 1, "disagree": 0}}, "HSE06-D3(BJ) against r²SCAN+rVV10": {"on_each_member's_sign": {"agree": 2, "disagree": 0}, "on_each_pair's_order": {"agree": 1, "disagree": 0}, "mean_difference": -0.195, "mean_absolute_difference_as_percent_of_the_mean_size": 15.9, "mean_absolute_difference_in_changes_between_members_as_percent_of_their_mean_size": 12.7}, "rev-vdW-DF2 against r²SCAN+rVV10": {"on_each_member's_sign": {"agree": 2, "disagree": 0}, "on_each_pair's_order": {"agree": 1, "disagree": 0}, "mean_difference": 0.185, "mean_absolute_difference_as_percent_of_the_mean_size": 15.1, "mean_absolute_difference_in_changes_between_members_as_percent_of_their_mean_size": 9.1}, "RPBE against r²SCAN+rVV10": {"on_each_member's_sign": {"agree": 2, "disagree": 0}, "on_each_pair's_order": {"agree": 1, "disagree": 0}, "mean_difference": 1.0, "mean_absolute_difference_as_percent_of_the_mean_size": 81.6, "mean_absolute_difference_in_changes_between_members_as_percent_of_their_mean_size": 43.6}}}, {"quantity": "the adsorption energy, in eV", "methods_and_checks": ["Plane-wave PAW DFT on slabs in the DFT code, with no zero-point terms. A learned potential proposed the structures, r²SCAN+rVV10 converged them, and any other method is a single point on those. This sort of step missed our check against measurements. Against 3 measured activation energies of hydrides' and HCl's sticking on Si(001) and Ge(001), with zero-point terms added and the lowest of our mechanisms for each, r²SCAN+rVV10 was off by 0.33 eV on average (98% of their mean size), and too low in each. On the same structures the error was 0.26 eV (77%) in HSE06-D3(BJ), 0.21 eV (62%) in rev-vdW-DF2, 0.19 eV (57%) in RPBE. An apparent activation energy of sticking is only a rough measure of the saddle's energy from the gas. RPBE has no dispersion term, so can put a state that dispersion binds, as it does a large adsorbed molecule, far too high. The methods' agreement is therefore also counted without it."], "members": [{"member": "(001)-2×1 with rebonded SB steps, at two neighbouring rebonded atoms at a step's foot (bare Si and bare Si)", "note": "Its own record lists a doubt.", "r²SCAN+rVV10": -1.71, "HSE06-D3(BJ)": -1.98, "rev-vdW-DF2": -1.5, "RPBE": -0.6}, {"member": "(001)-2×1, at the two atoms of one dimer (bare Si and bare Si)", "note": "Its own record lists a doubt.", "r²SCAN+rVV10": -1.6, "HSE06-D3(BJ)": -1.84, "rev-vdW-DF2": -1.4, "RPBE": -0.47}], "agreement": {"margin": 0.03, "all methods but RPBE": {"on_each_member's_sign": {"agree": 2, "disagree": 0}, "on_each_pair's_order": {"agree": 1, "disagree": 0}}, "all methods": {"on_each_member's_sign": {"agree": 2, "disagree": 0}, "on_each_pair's_order": {"agree": 1, "disagree": 0}}, "HSE06-D3(BJ) against r²SCAN+rVV10": {"on_each_member's_sign": {"agree": 2, "disagree": 0}, "on_each_pair's_order": {"agree": 1, "disagree": 0}, "mean_difference": -0.255, "mean_absolute_difference_as_percent_of_the_mean_size": 15.4, "mean_absolute_difference_in_changes_between_members_as_percent_of_their_mean_size": 27.3}, "rev-vdW-DF2 against r²SCAN+rVV10": {"on_each_member's_sign": {"agree": 2, "disagree": 0}, "on_each_pair's_order": {"agree": 1, "disagree": 0}, "mean_difference": 0.205, "mean_absolute_difference_as_percent_of_the_mean_size": 12.4, "mean_absolute_difference_in_changes_between_members_as_percent_of_their_mean_size": 9.1}, "RPBE against r²SCAN+rVV10": {"on_each_member's_sign": {"agree": 2, "disagree": 0}, "on_each_pair's_order": {"agree": 1, "disagree": 0}, "mean_difference": 1.12, "mean_absolute_difference_as_percent_of_the_mean_size": 67.7, "mean_absolute_difference_in_changes_between_members_as_percent_of_their_mean_size": 18.2}}}, {"quantity": "the reaction energy, in eV", "methods_and_checks": ["Plane-wave PAW DFT on slabs in the DFT code, with no zero-point terms. A learned potential proposed the structures, r²SCAN+rVV10 converged them, and any other method is a single point on those. This sort of step missed our check against measurements. Against 3 measured activation energies of hydrides' and HCl's sticking on Si(001) and Ge(001), with zero-point terms added and the lowest of our mechanisms for each, r²SCAN+rVV10 was off by 0.33 eV on average (98% of their mean size), and too low in each. On the same structures the error was 0.26 eV (77%) in HSE06-D3(BJ), 0.21 eV (62%) in rev-vdW-DF2, 0.19 eV (57%) in RPBE. An apparent activation energy of sticking is only a rough measure of the saddle's energy from the gas. RPBE has no dispersion term, so can put a state that dispersion binds, as it does a large adsorbed molecule, far too high. The methods' agreement is therefore also counted without it."], "members": [{"member": "(001)-2×1 with rebonded SB steps, at two neighbouring rebonded atoms at a step's foot (bare Si and bare Si)", "note": "Its own record lists a doubt.", "r²SCAN+rVV10": -2.99, "HSE06-D3(BJ)": -3.12, "rev-vdW-DF2": -2.69, "RPBE": -1.71}, {"member": "(001)-2×1, at the two atoms of one dimer (bare Si and bare Si)", "note": "Its own record lists a doubt.", "r²SCAN+rVV10": -2.76, "HSE06-D3(BJ)": -2.88, "rev-vdW-DF2": -2.51, "RPBE": -1.58}], "agreement": {"margin": 0.03, "all methods but RPBE": {"on_each_member's_sign": {"agree": 2, "disagree": 0}, "on_each_pair's_order": {"agree": 1, "disagree": 0}}, "all methods": {"on_each_member's_sign": {"agree": 2, "disagree": 0}, "on_each_pair's_order": {"agree": 1, "disagree": 0}}, "HSE06-D3(BJ) against r²SCAN+rVV10": {"on_each_member's_sign": {"agree": 2, "disagree": 0}, "on_each_pair's_order": {"agree": 1, "disagree": 0}, "mean_difference": -0.125, "mean_absolute_difference_as_percent_of_the_mean_size": 4.3, "mean_absolute_difference_in_changes_between_members_as_percent_of_their_mean_size": 4.3}, "rev-vdW-DF2 against r²SCAN+rVV10": {"on_each_member's_sign": {"agree": 2, "disagree": 0}, "on_each_pair's_order": {"agree": 1, "disagree": 0}, "mean_difference": 0.275, "mean_absolute_difference_as_percent_of_the_mean_size": 9.6, "mean_absolute_difference_in_changes_between_members_as_percent_of_their_mean_size": 21.7}, "RPBE against r²SCAN+rVV10": {"on_each_member's_sign": {"agree": 2, "disagree": 0}, "on_each_pair's_order": {"agree": 1, "disagree": 0}, "mean_difference": 1.23, "mean_absolute_difference_as_percent_of_the_mean_size": 42.8, "mean_absolute_difference_in_changes_between_members_as_percent_of_their_mean_size": 43.5}}}]}